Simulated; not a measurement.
{"formula": "Cs2CaPuBr6", "space_group": "Fm-3m", "property": "orbital make-up of the electronic states", "method": {"name": "r²SCAN+U (U = 1 eV on Pu), with Löwdin's projections of the states", "program": "dft", "known_error": "We haven't tested it with a U on an f shell, and without a U another choice of orbitals often changes a share by 10 to 60% of itself, and typically moves a centre by 0.1 eV, or by 0.3 for an early metal's d and 0.7 for a metal's p."}, "notes": ["The DFT code projects the states on free atoms' orbitals, made orthogonal by Löwdin's method, and our own script averages over energy, so counts and shares are approximate.", "A shell's centre is the mean energy of the middle 80% of its filled states, over all its element's atoms, and its marks are the means around their 10% and 90% points. Its count includes its share of the bonds, so a formally empty shell has one too.", "Energies are from the valence-band top, and states are counted down to −12 eV, or −17 for Cs 5p, Pu 6d and Br 4p. A shell may have gaps between its marks, so its centre is a mean and needn't be a level. Weight in a distant band can pull a mark far out, and the centre too.", "The U lowers the filled states of the shell that it acts on and raises the empty ones, so these figures depend on its size.", "In reality the 5f states of Pu are much changed by spin–orbit coupling and by correlation, which are left out, so their figures are only a rough guide.", "The shares of the highest filled and the lowest empty state are means over any states that are degenerate with them. Those within 0.3 eV can differ, since a flatter band nearby can outweigh that state.", "The empty d shell of Ca is projected on for the shares, and not for the counts.", "The empty d shell of Cs isn't projected on, so the other atoms' shares take in part of that weight.", "The d shells of Ca and Pu are wide enough to take in part of the neighbours' states, so their weight in the filled states can be too high.", "These states are calculated without spin–orbit coupling, which would split Br 4p and Cs 5p.", "The remaining notes are on the crystal's structure and ground state.", "In our tests, r²SCAN+U put plutonium's dihalides, Pu₂Cl₅ and Pu₂Br₅ 40 to 110 meV per atom below mixtures of the metal and the trihalide. That is doubtful, since a study of the phase diagram of Pu and PuCl₃ found no lower chloride (Los Alamos report LADC-5728).", "The ground state's two gaps alone don't show whether spin–orbit coupling has inverted the bands.", "With spin–orbit coupling a gap in r²SCAN+U is usually too narrow, unless the bands are inverted, so it needn't be nearer the real one than the gap without.", "r²SCAN+U can choose the wrong magnetic order, or give one to a crystal that really has none."], "caution": "Some of these results are doubtful; see the notes after them.", "structure": {"cell": {"a": 11.656}, "sites": [["Cs", "8c", 0.25, 0.25, 0.25], ["Ca", "4a", 0, 0, 0], ["Pu", "4b", 0.5, 0.5, 0.5], ["Br", "24e", 0.2447, 0, 0]], "relaxed_in": "r²SCAN+U (U = 1 eV on Pu)", "starting_structure": "a calculated one from the Alexandria database"}, "values": {"filled_shells": {"Cs 5p": {"electrons_per_atom": 6.0, "centre_eV": -10.85, "lower_mark_eV": -10.9, "upper_mark_eV": -10.8}, "Pu 6d": {"electrons_per_atom": 1.1, "centre_eV": -5.43, "lower_mark_eV": -6.1, "upper_mark_eV": -4.8}, "Pu 5f": {"electrons_per_atom": 6.0, "centre_eV": -0.35, "lower_mark_eV": -1.0, "upper_mark_eV": 0.0}, "Br 4p": {"electrons_per_atom": 5.6, "centre_eV": -5.08, "lower_mark_eV": -5.9, "upper_mark_eV": -4.4}}, "shares_within_0.3_eV_of_the_valence_band_top_percent": {"Pu 5f": 97, "Br 4p": 1, "the rest": 1}, "shares_within_0.3_eV_of_the_conduction_band_bottom_percent": {"Pu 6d": 32, "Ca 3d": 21, "Br 4p": 2, "the rest": 45}, "shares_of_the_highest_filled_state_percent": {"Pu 5f": 95, "Br 4p": 3, "the rest": 1}, "shares_of_the_lowest_empty_state_percent": {"the rest": 100}, "other_spins_edge_below_the_valence_band_top_eV": 4.15, "other_spins_edge_above_the_conduction_band_bottom_eV": 0.12, "top_and_bottom_have_opposite_spins": false}, "ground_state": {"method": "r²SCAN+U", "program": "dft", "energy_above_hull_meV_per_atom": 4, "magnetic_order": "ferromagnetic", "kind_of_order_is_decided_in_this_method": false}, "notes_on_the_results": {"notes": ["The highest energy at which Cs 5p holds most of the states is −10.82 eV, and the next band begins 3.95 eV above that.", "The rest of the states lies in shells that aren't named, such as most elements' outer s, or in no orbital, as between the atoms. At the conduction-band bottom it is so large that the named shells are a poor description. Most metals' empty p shells aren't projected on, so their neighbours' counts and shares take in part of that weight.", "The remaining notes are on the crystal's structure and ground state.", "The lowest calculated mixture of competing phases rests on the fitted energy of Pu, with which that metal's compounds can be off by 1 eV for each of its atoms. Alloys and other metal-rich compounds of Pu are left out in r²SCAN+U, and one of them might lower the mixture.", "The ground state's moments on plutonium are the spins alone, without the orbital moments that spin–orbit coupling brings. The real moments on plutonium, and their order, may be quite different, or they may vanish.", "The magnetic order is undecided, since the lowest states are too close to rank with confidence. The spins lie 8.2 Å or more apart and hardly couple, so they would be paramagnetic at all but the lowest temperatures.", "The gap depends on the order: in r²SCAN+U and on the same k-points, another state, with opposed spins and no net moment, has a gap that is 0.06 eV wider.", "An order of the f orbitals strains the crystal by up to 0.3% and shifts atoms by up to 0.03 Å, which is averaged out in the structure that is given.", "The electrons with a U may settle in several states, and this is the lowest that a search found in this cell."]}, "run_times": {"this_property": ["r²SCAN+U single point with density of states, 2 runs (10 atoms, 5×5×5 k-mesh, 9×9×9 k-mesh for the density of states, spin-polarised): 58 to 60 s each on 16 vCPUs (Intel Xeon).", "Of these, the runs added for the analysis of the shells (methods run: r²SCAN+U) used 15 vCPU-minutes.", "Of these, the runs added for the analysis of the band edges (methods run: r²SCAN+U) used 16 vCPU-minutes.", "A calculation may also rest on runs that weren't added for it."]}}